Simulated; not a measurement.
{"formula": "YTiTaIr2", "space_group": "I-4m2", "property": "plasma frequency and Fermi velocity", "method": {"name": "r²SCAN", "program": "The DFT code and BoltzTraP2 26.3.1", "known_error": "In our tests on 28 metals, its plasma frequencies missed the measured ones by 13% in the median and were mostly too high, most of all in the magnets Fe and FeSn, at 1.7 and 2.6 times the measured."}, "notes": ["BoltzTraP2 interpolated the bands from 444 irreducible k-points. The sums over the Fermi surface are at 300 K, without spin–orbit coupling. The plasma frequency is Drude's, unscreened. All electrons are taken to have one mean free path λ, which isn't calculated. Correlations that make electrons heavier are left out."], "values": {"plasma_frequency_eV": 3.66, "rms_fermi_velocity_1e5_m_per_s": 3.91, "resistivity_times_mean_free_path_1e-16_ohm_m2": 15.0, "lowest_plasma_frequency_eV": 3.23, "highest_plasma_frequency_eV": 3.86, "resistivity_times_mean_free_path_along_best_axis_1e-16_ohm_m2": 13.6, "resistivity_times_mean_free_path_along_worst_axis_1e-16_ohm_m2": 19.0}, "structure": {"cell": {"a": 4.337, "c": 10.532}, "sites": [["Y", "2a", 0, 0, 0], ["Ti", "2c", 0, 0.5, 0.25], ["Ta", "2d", 0, 0.5, 0.75], ["Ir", "4e", 0, 0, 0.3781]], "relaxed_in": "r²SCAN", "starting_structure": "a calculated one from the Alexandria database"}, "ground_state": {"method": "r²SCAN", "program": "dft", "energy_above_hull_meV_per_atom": 12, "magnetic_order": "none"}, "notes_on_the_results": {"notes": ["The plasma frequency is 3.86 eV in the ab plane and 3.23 along c, with a root mean square of 3.66. On their own k-mesh, these sums have 0.66 states per eV and atom at the Fermi level.", "The resistivity times λ is 13.6 × 10⁻¹⁶ Ω m² in the ab plane and 19.0 along c, with a harmonic mean of 15.0."]}, "run_times": {"this_property": ["r²SCAN single point with band energies, 4 runs (5 atoms, 512 k-points): from 16 s (bands at 89 k-points) to 39 s (bands at 320 k-points) on 4 vCPUs (AMD EPYC), summing to 1.9 min.", "r²SCAN single point with band energies (5 atoms, 512 k-points, bands at 444 k-points): 12 s on 16 vCPUs (AMD EPYC).", "BoltzTraP2, band interpolation and Boltzmann transport, 3 runs (5 atoms, 4 bands): from 4 s (89 irreducible k-points) to 8 s (444 irreducible k-points) on 4 vCPUs (AMD EPYC), summing to 17 s.", "Together these used 12 vCPU-minutes."]}}